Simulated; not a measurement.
{"series": "Ions by the loss of I from CFIₙ, in the gas", "what_changes": "the number of I ligands, n", "about": "These values are gathered from the members' own records, and the series may have further members that aren't given here. A pair of members is compared in the methods that have both. The methods disagree on it if two put it in opposite orders, each by more than any stated margin, and it's otherwise too close to tell if one is within that margin. Signs are counted likewise. A percentage is null where the mean size is within the margin. Agreement between methods doesn't show that they're right.", "quantities": [{"quantity": "the threshold at 0 K of dissociative attachment, with the electron on what is lost, in eV", "methods_and_checks": ["A threshold is the least energy that an electron has to bring for the parts at rest, with no barrier or resonance calculated, and a negative one means that the step gives out energy. Single points in PySCF, in a triple-zeta basis with diffuse functions (quadruple zeta for CCSD(T)), on ωB97X-D3(BJ) structures, with a shared spin–orbit shift and, unless the value is vertical, zero-point energy. A member may never have been made. Each ion has the lowest form that any start reached. Other isomers weren't searched for, and may lie lower. Thresholds of attachment aren't checked against measurements."], "members": [{"member": "e⁻ + CFI → CF + I⁻", "ωB97M-V": -1.07, "PBE0-D3(BJ)": -0.94, "r²SCAN-D4": -0.9, "B2GP-PLYP-D3(BJ)": -1.08, "CCSD(T)": -1.04}, {"member": "e⁻ + CFI2 → CFI + I⁻", "ωB97M-V": -1.59, "PBE0-D3(BJ)": -1.29, "r²SCAN-D4": -1.37, "B2GP-PLYP-D3(BJ)": -1.39, "CCSD(T)": -1.59}, {"member": "e⁻ + CFI3 → CFI2 + I⁻", "ωB97M-V": -1.15, "PBE0-D3(BJ)": -1.23, "r²SCAN-D4": -1.39, "B2GP-PLYP-D3(BJ)": -1.08, "CCSD(T)": -1.15}], "agreement": {"margin": 0.05, "all methods": {"on_each_member's_sign": {"agree": 3, "disagree": 0}, "on_each_pair's_order": {"agree": 1, "disagree": 0, "too_close_to_tell": 2}}, "PBE0-D3(BJ) against ωB97M-V": {"on_each_member's_sign": {"agree": 3, "disagree": 0}, "on_each_pair's_order": {"agree": 3, "disagree": 0}, "mean_difference": 0.117, "mean_absolute_difference_as_percent_of_the_mean_size": 13.4, "mean_absolute_difference_in_changes_between_members_as_percent_of_their_mean_size": 73.1}, "r²SCAN-D4 against ωB97M-V": {"on_each_member's_sign": {"agree": 3, "disagree": 0}, "on_each_pair's_order": {"agree": 2, "disagree": 0, "too_close_to_tell": 1}, "mean_difference": 0.05, "mean_absolute_difference_as_percent_of_the_mean_size": 16.5, "mean_absolute_difference_in_changes_between_members_as_percent_of_their_mean_size": 88.5}, "B2GP-PLYP-D3(BJ) against ωB97M-V": {"on_each_member's_sign": {"agree": 3, "disagree": 0}, "on_each_pair's_order": {"agree": 2, "disagree": 0, "too_close_to_tell": 1}, "mean_difference": 0.0867, "mean_absolute_difference_as_percent_of_the_mean_size": 7.3, "mean_absolute_difference_in_changes_between_members_as_percent_of_their_mean_size": 40.4}, "CCSD(T) against ωB97M-V": {"on_each_member's_sign": {"agree": 3, "disagree": 0}, "on_each_pair's_order": {"agree": 3, "disagree": 0}, "mean_difference": 0.01, "mean_absolute_difference_as_percent_of_the_mean_size": 0.8, "mean_absolute_difference_in_changes_between_members_as_percent_of_their_mean_size": 5.8}}}, {"quantity": "the threshold at 0 K of dissociative ionisation, in eV", "methods_and_checks": ["A threshold is the least energy that an electron has to bring for the parts at rest, with no barrier or resonance calculated, and a negative one means that the step gives out energy. Single points in PySCF, in a triple-zeta basis with diffuse functions (quadruple zeta for CCSD(T)), on ωB97X-D3(BJ) structures, with a shared spin–orbit shift and, unless the value is vertical, zero-point energy. A member may never have been made. Each ion has the lowest form that any start reached. Other isomers weren't searched for, and may lie lower. The check that follows covers only the members that are marked as within it. On 16 measured thresholds of dissociative ionisation (of halomethanes, three hydrides and three carbonyls), ωB97M-V is off by a mean of 0.25 eV (2.1%), which passes the limit of 3% that was set beforehand, as do its trends."], "members": [{"member": "e⁻ + CFI → CF⁺ + I + 2 e⁻", "note": "It's within the check.", "ωB97M-V": 10.95, "PBE0-D3(BJ)": 11.42, "r²SCAN-D4": 11.55, "B2GP-PLYP-D3(BJ)": 11.07, "CCSD(T)": 10.97}, {"member": "e⁻ + CFI2 → CFI⁺ + I + 2 e⁻", "ωB97M-V": 10.66, "PBE0-D3(BJ)": 10.83, "r²SCAN-D4": 10.75, "B2GP-PLYP-D3(BJ)": 10.7, "CCSD(T)": 10.66}, {"member": "e⁻ + CFI3 → CFI2⁺ + I + 2 e⁻", "note": "It's within the check.", "ωB97M-V": 9.43, "PBE0-D3(BJ)": 9.44, "r²SCAN-D4": 9.31, "B2GP-PLYP-D3(BJ)": 9.43, "CCSD(T)": 9.43}], "agreement": {"margin": 0.05, "all methods": {"on_each_member's_sign": {"agree": 3, "disagree": 0}, "on_each_pair's_order": {"agree": 3, "disagree": 0}}, "PBE0-D3(BJ) against ωB97M-V": {"on_each_member's_sign": {"agree": 3, "disagree": 0}, "on_each_pair's_order": {"agree": 3, "disagree": 0}, "mean_difference": 0.217, "mean_absolute_difference_as_percent_of_the_mean_size": 2.1, "mean_absolute_difference_in_changes_between_members_as_percent_of_their_mean_size": 30.3}, "r²SCAN-D4 against ωB97M-V": {"on_each_member's_sign": {"agree": 3, "disagree": 0}, "on_each_pair's_order": {"agree": 3, "disagree": 0}, "mean_difference": 0.19, "mean_absolute_difference_as_percent_of_the_mean_size": 2.6, "mean_absolute_difference_in_changes_between_members_as_percent_of_their_mean_size": 47.4}, "B2GP-PLYP-D3(BJ) against ωB97M-V": {"on_each_member's_sign": {"agree": 3, "disagree": 0}, "on_each_pair's_order": {"agree": 3, "disagree": 0}, "mean_difference": 0.0533, "mean_absolute_difference_as_percent_of_the_mean_size": 0.5, "mean_absolute_difference_in_changes_between_members_as_percent_of_their_mean_size": 7.9}, "CCSD(T) against ωB97M-V": {"on_each_member's_sign": {"agree": 3, "disagree": 0}, "on_each_pair's_order": {"agree": 3, "disagree": 0}, "mean_difference": 0.00667, "mean_absolute_difference_as_percent_of_the_mean_size": 0.1, "mean_absolute_difference_in_changes_between_members_as_percent_of_their_mean_size": 1.3}}}, {"quantity": "the threshold at 0 K of dissociative attachment, with the electron on what remains, in eV", "methods_and_checks": ["A threshold is the least energy that an electron has to bring for the parts at rest, with no barrier or resonance calculated, and a negative one means that the step gives out energy. Single points in PySCF, in a triple-zeta basis with diffuse functions (quadruple zeta for CCSD(T)), on ωB97X-D3(BJ) structures, with a shared spin–orbit shift and, unless the value is vertical, zero-point energy. A member may never have been made. Each ion has the lowest form that any start reached. Other isomers weren't searched for, and may lie lower. Thresholds of attachment aren't checked against measurements."], "members": [{"member": "e⁻ + CFI → CF⁻ + I", "ωB97M-V": 1.4, "PBE0-D3(BJ)": 1.45, "r²SCAN-D4": 1.4, "B2GP-PLYP-D3(BJ)": 1.39, "CCSD(T)": 1.48}, {"member": "e⁻ + CFI2 → CFI⁻ + I", "ωB97M-V": -0.25, "PBE0-D3(BJ)": -0.01, "r²SCAN-D4": -0.12, "B2GP-PLYP-D3(BJ)": -0.11, "CCSD(T)": -0.19}, {"member": "e⁻ + CFI3 → CFI2⁻ + I", "ωB97M-V": -0.7, "PBE0-D3(BJ)": -0.62, "r²SCAN-D4": -0.85, "B2GP-PLYP-D3(BJ)": -0.58, "CCSD(T)": -0.72}], "agreement": {"margin": 0.05, "all methods": {"on_each_member's_sign": {"agree": 2, "disagree": 0, "too_close_to_tell": 1}, "on_each_pair's_order": {"agree": 3, "disagree": 0}}, "PBE0-D3(BJ) against ωB97M-V": {"on_each_member's_sign": {"agree": 2, "disagree": 0, "too_close_to_tell": 1}, "on_each_pair's_order": {"agree": 3, "disagree": 0}, "mean_difference": 0.123, "mean_absolute_difference_as_percent_of_the_mean_size": 15.7, "mean_absolute_difference_in_changes_between_members_as_percent_of_their_mean_size": 9.0}, "r²SCAN-D4 against ωB97M-V": {"on_each_member's_sign": {"agree": 3, "disagree": 0}, "on_each_pair's_order": {"agree": 3, "disagree": 0}, "mean_difference": -0.00667, "mean_absolute_difference_as_percent_of_the_mean_size": 11.9, "mean_absolute_difference_in_changes_between_members_as_percent_of_their_mean_size": 13.3}, "B2GP-PLYP-D3(BJ) against ωB97M-V": {"on_each_member's_sign": {"agree": 3, "disagree": 0}, "on_each_pair's_order": {"agree": 3, "disagree": 0}, "mean_difference": 0.0833, "mean_absolute_difference_as_percent_of_the_mean_size": 11.5, "mean_absolute_difference_in_changes_between_members_as_percent_of_their_mean_size": 7.1}, "CCSD(T) against ωB97M-V": {"on_each_member's_sign": {"agree": 3, "disagree": 0}, "on_each_pair's_order": {"agree": 3, "disagree": 0}, "mean_difference": 0.04, "mean_absolute_difference_as_percent_of_the_mean_size": 6.8, "mean_absolute_difference_in_changes_between_members_as_percent_of_their_mean_size": 4.8}}}]}